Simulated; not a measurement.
{"formula": "Tl2CeGeSe4", "space_group": "P2/m", "property": "electric field gradients and quadrupole couplings", "method": {"name": "r²SCAN+rVV10", "program": "dft", "known_error": "In our tests on 74 crystals, 83 quadrupole couplings of various elements lay typically 10% from the measured ones, and within 25% four times in five, though small ones can be far off."}, "notes": ["The gradients are for atoms at rest. Vzz is the tensor's principal value of largest size. A coupling is the size of eQVzz/h, for the isotope's tabulated quadrupole moment Q (Stone, IAEA, INDC(NDS)-0833, 2021). A site's number counts its element's sites in the structure's order.", "Spin–orbit coupling is left out, which can move the gradients at and beside Tl and Ce. In our tests it moved some heavy elements' by next to nothing, and Bi's in Bi₂Se₃ by over half.", "We haven't compared a gradient at Tl1 and Tl2 with measurement, so the known error doesn't cover it.", "The remaining notes are on the crystal's structure and ground state.", "r²SCAN leaves the 4f electron of trivalent Ce at the Fermi level, which can make an insulator a metal. A partly filled 4f shell has several states in r²SCAN, and a calculation can end in one that is up to 0.1 eV per atom above the lowest.", "The ground state's two gaps alone don't show whether spin–orbit coupling has inverted the bands.", "With spin–orbit coupling a gap in r²SCAN+rVV10 is usually too narrow, unless the bands are inverted, so it needn't be nearer the real one than the gap without."], "caution": "Some of these results are doubtful; see the notes after them.", "values": {"sites": {"Tl1": {"Vzz_1e21_V_per_m2": -6.53, "asymmetry": 0.27}, "Tl2": {"Vzz_1e21_V_per_m2": -6.66, "asymmetry": 0.21}, "Ce": {"Vzz_1e21_V_per_m2": null}, "Ge": {"Vzz_1e21_V_per_m2": 1.82, "asymmetry": 0.2, "Vzz_axis": "at 25° to its shortest bond (to Se)", "isotope": "73Ge", "quadrupole_coupling_size_MHz": 8.64, "highest_NQR_line_MHz": 1.43}, "Se1": {"Vzz_1e21_V_per_m2": 8.75, "asymmetry": 0.58}, "Se2": {"Vzz_1e21_V_per_m2": -10.3, "asymmetry": 0.11}}}, "structure": {"cell": {"a": 7.188, "b": 4.175, "c": 7.854, "beta": 107.42}, "sites": [["Tl", "1a", 0, 0, 0], ["Tl", "1e", 0.5, 0.5, 0], ["Ce", "1f", 0, 0.5, 0.5], ["Ge", "1g", 0.5, 0, 0.5], ["Se", "2m", 0.2386, 0, 0.7054], ["Se", "2n", 0.2648, 0.5, 0.2986]], "relaxed_in": "r²SCAN+rVV10", "starting_structure": "a calculated one from the Alexandria database"}, "ground_state": {"method": "r²SCAN+rVV10", "program": "dft", "energy_above_hull_meV_per_atom": 74, "magnetic_order": "none"}, "notes_on_the_results": {"notes": ["In 10²¹ V/m², Vzz comes out as +7.42 (asymmetry 0.98) at Ce. That isn't given as a value, since the f shell may be partly filled, and this calculation can't be relied on for which of its orbitals are filled.", "By Löwdin's projections, Ge's p orbital along the axis of Vzz holds 0.59 electrons, and the two across it 0.62 each on average. These counts move charge from anions to cations, so they compare only between sites with like neighbours, and to about 0.03 electron. In our tests an imbalance of under 0.2 electron followed the gradient poorly.", "Where the asymmetry is near 1, Vzz's sign and axis say little.", "The remaining notes are on the crystal's structure and ground state.", "In r²SCAN+rVV10, a gap as narrow as this crystal's is often half the real one, or less.", "Its Ce comes out tetravalent, with no moment, which is doubtful in a compound without N, O, F or Cl: in our tests Ce was trivalent in all 30 such compounds that had a gap and a measured structure, though most of their formulas ask for that. So the real crystal, if it exists, may have moments on Ce, and then a narrower gap or none, whatever the method's usual error."]}, "run_times": {"this_property": ["r²SCAN+rVV10 single point with electric field gradients (8 atoms, 168 k-points): 56 s on 4 vCPUs (Intel Xeon).", "r²SCAN+rVV10 single point (8 atoms, 168 k-points): 69 s on 4 vCPUs (Intel Xeon).", "Together these used 8.3 vCPU-minutes."]}}